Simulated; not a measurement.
{"formula": "BaBeF4", "space_group": "Pnma", "property": "surface energy and band edges", "of": {"face": "(1 0 0)", "termination": "Ba, with F at 0.12 Å beneath it as cut"}, "method": {"name": "r²SCAN on a slab, with HSE06 for the band edges that are marked so", "program": "dft", "known_error": "In our tests on ten faces, ionisation energies were on average 0.4 eV off in HSE06 and 0.8 in r²SCAN, and up to 1.1 and 1.7 too low (MgO), and seven faces' affinities 0.3 and 0.4 eV off on average, and up to 0.9 and 1.2; the surface energy is untested."}, "notes": ["The band edges are the crystal's own, and leave out the face's states in the gap.", "The cut breaks 27.0 Ba–F (2.68 to 3.02 Å) bonds per nm², for the two new faces together.", "The slab is bare and stoichiometric. A learned potential (PET-OMat) chose its cut and starting positions, from which r²SCAN relaxed it, with its middle held. A reconstruction may have been missed.", "The remaining notes are on the crystal's structure and ground state.", "The gap of a halide in r²SCAN is typically 25 to 35% too narrow, by our tests."], "caution": "Some of these results are doubtful; see the notes after them.", "structure": {"cell": {"a": 8.874, "b": 5.261, "c": 7.042}, "sites": [["Ba", "4c", 0.1874, 0.25, 0.1544], ["Be", "4c", 0.0539, 0.25, 0.6937], ["F", "4c", 0.1738, 0.25, 0.5361], ["F", "4c", 0.389, 0.25, 0.8715], ["F", "8d", 0.08, 0.0121, 0.8211]], "relaxed_in": "r²SCAN", "starting_structure": "a measured one from the Crystallography Open Database", "slab": {"atoms": 72, "thickness_A": 26.6, "surface_cell": {"a": 5.26, "b": 7.04, "gamma": 90.0}}}, "values": {"surface_energy_J_per_m2": 0.66, "ionisation_energy_eV": 7.22, "electron_affinity_eV": -1.48, "ionisation_energy_hse06_eV": 8.3, "electron_affinity_hse06_eV": -1.75, "filled_surface_states_above_valence_top_eV": 0.36, "tensile_surface_stress_averaged_over_directions_N_per_m": 0.0, "outer_atoms_move_out_from_slab_middle_A": {"Ba": -0.29}}, "ground_state": {"method": "r²SCAN", "program": "dft", "energy_above_hull_meV_per_atom": 0, "magnetic_order": "none"}, "notes_on_the_results": {"notes": ["The slab's lowest empty level lies 1.7 eV below the crystal's conduction band. It isn't counted as a state of the face, since it is bound by under 0.7 eV, if at all, and so probably spreads into the vacuum.", "The gap is wider than any in our tests, so the band edges may be off by more than in those."]}, "run_times": {"this_property": ["The learned potential PET-OMat, first guess at the structure, which DFT may not use (24 atoms): 9 s on 4 vCPUs (Intel Xeon).", "The learned potential PET-OMat, screening and relaxations of candidate slabs, 3 runs (at most 128 atoms): from 1.8 min (1 face) to 13 min (13 faces) on 16 vCPUs, summing to 19 min.", "r²SCAN relaxation in a fixed cell, 5 runs (cell with vacuum): from 29 s (48 atoms, 12 k-points, 6 steps) to 1.7 min (144 atoms, 6 k-points, 6 steps) on 16 vCPUs, summing to 4.3 min.", "r²SCAN relaxation in a fixed cell (48 atoms, 8 k-points, cell with vacuum, 8 steps): 69 s on 4 vCPUs (AMD EPYC).", "r²SCAN single point, 7 runs: from 9 s (24 atoms, 48 k-points) to 91 s (96 atoms, 6 k-points, cell with vacuum) on 4 vCPUs, summing to 4.6 min.", "r²SCAN single point, 5 runs (cell with vacuum): from 16 s (96 atoms, 2 k-points) to 58 s (144 atoms, 6 k-points) on 16 vCPUs (AMD EPYC), summing to 2.2 min.", "r²SCAN single point with band energies, 3 runs (cell with vacuum): from 71 s (72 atoms, 12 k-points, bands at 22 k-points) to 2.5 min (144 atoms, 6 k-points, bands at 14 k-points) on 16 vCPUs, summing to 5.2 min.", "r²SCAN single point with band energies (24 atoms, 24 k-points, bands at 1 k-point): 13 s on 4 vCPUs (AMD EPYC).", "HSE06 single point, 4 runs: from 19 s (24 atoms, 24 k-points) to 80 s (96 atoms, 2 k-points, cell with vacuum) on 16 vCPUs (AMD EPYC), summing to 3.3 min.", "Together these used 9.4 vCPU-hours.", "These runs were for 3 cuts of its faces together."]}}